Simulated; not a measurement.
{"step": "CH3NCCH2* → CH3N* + CH2C*", "face": "Al₃Sc(111)", "about": "Part of a network of reactions for the thermal atomic layer deposition of Al3Sc on itself. The slab was cut from the crystal at rev-vdW-DF2's lattice (a = 4.094 Å), and is 7.3 Å thick, with its lowest 50% of atoms held and Al and Sc outermost. In rev-vdW-DF2 it had the lowest surface energy of 9 endings of 5 low-index faces that aren't polar, each in its smallest cell, at chemical potentials midway between those of the film's equilibria with its two neighbouring solids. In rev-vdW-DF2's tests of this slab with Cl, CO and an adatom, a finer k-mesh than the energies' moved an energy of adsorption by up to 0.03 eV (2.3%), a wider cell (where the site was the same) by 0.04 eV (2.8%), and more held layers by 0.11 eV (7.6%), where the percentages are of those energies' mean size.", "method": "Plane-wave PAW DFT in our DFT code. rev-vdW-DF2 made the structures and vibrations, from starts that learned potentials proposed, and r²SCAN+rVV10, optB88-vdW and RPBE are single points on those structures. optB88-vdW is close kin to rev-vdW-DF2, so their agreement shows little, and RPBE has no dispersion, so it binds large fragments too weakly. A star marks what is adsorbed. Each fragment is alone in its cell on a clean face, where a film that grows is crowded and rough. Energies are electronic, with no zero-point energy unless they say so. The slab is Al48Sc16, with its lowest 32 atoms held, in a cell of 1.16 nm² by 25 Å, with a dipole correction. Its k-mesh is 2×2 shifted for structures and 3×3 shifted for energies, which are extrapolated from a Gaussian smearing of 0.2 eV. Each energy had a search for lower electronic states. rev-vdW-DF2's also tested for a magnet, and the other methods have spin only where it found one. Wavenumbers are with the slab held still, so by the reduced mass the stretch of a bond to one of its atoms is too low, by up to about half where that atom is much the lighter. Reactants and products are each at their lowest found, and apart, from runs that aren't among those timed here. Free molecules and solids were relaxed in rev-vdW-DF2 too, in cells and meshes of their own, and each method has one cutoff for them and the slab. Atoms count as bonded within 1.22 times the sum of their covalent radii plus 0.1 Å, and hollows of different stacking aren't told apart.", "search": "The learned potential PET-MAD began 18 scans and 40 guesses with the bonds half made, and refined the lowest, which it also tried at 24 other places. Another learned potential climbed from 32 copies of the lowest tops. DFT tried 2 of the lowest paths, and a lower one may exist. Moves between sites and conformers are taken to be faster than the step. One calculator jumped between all these structures, which is the likely cause of any warning on its trajectory's energy.", "known_errors": ["Against 15 barriers of small molecules on Ru, Rh, Ir and NiAl, derived from measurements (three are those of functionals that match molecular beams, one of them RPBE), the mean absolute error was 0.41 eV (46% of the mean size) in rev-vdW-DF2, 0.50 (55%) in r²SCAN+rVV10, 0.35 (39%) in optB88-vdW and 0.16 (18%) in RPBE. On average rev-vdW-DF2 put the 7 from the gas 0.56 eV (77%) too low, the 5 splittings on the surface 0.29 eV (31%) too low and the 3 recombinations 0.28 eV (22%) too high. In rev-vdW-DF2, 29 differences between them of over 0.2 eV (0.87 on average) were 58% off, and 86% had the right sign. So rev-vdW-DF2 missed our pass mark (0.2 eV and 25%, with differences under 50% off and 85% right in sign). RPBE met it. Trends between faces are barely tested. No measured case had a halogen, a precursor or a large ligand, or was on Mo or a silicide.", "A random 162 steps were searched again on PET-MAD alone, about three times as hard and from another seed. In rev-vdW-DF2 its top was over 0.1 eV lower (about 14% of a typical barrier) in 24, and that much higher in 11. Only 10 of the lower ones were converged saddles that lead to the products, and those were at most 0.5 eV lower.", "As a test of the program alone, VASP made r²SCAN+rVV10 single points on the same structures for 1099 steps of smaller fragments without spin. Its barriers differed from our DFT code's by a mean 0.004 eV (0.6% of their mean size), and by at most 0.03."], "outcome": "The top is a saddle that was converged on DFT's forces, with a negative curvature along its mode. DFT relaxations from its two sides gave the structures before and after it. Those could stop at 0.05 eV/Å, so either may be a shelf and no true minimum.", "top_above_the_reactants_eV": {"rev-vdW-DF2": 1.01, "r²SCAN+rVV10": 1.08, "optB88-vdW": 0.98, "RPBE": 1.11, "range": "0.13 eV, 12% of their mean size (0.10 eV without RPBE)"}, "top_above_the_free_molecule_eV": {"rev-vdW-DF2": -1.55, "r²SCAN+rVV10": -1.65, "optB88-vdW": -1.62, "RPBE": -0.29, "range": "1.36 eV, 106% of their mean size (0.10 eV without RPBE)", "signs": "agree"}, "reaction_energy_eV": {"rev-vdW-DF2": -0.52, "r²SCAN+rVV10": -0.58, "optB88-vdW": -0.62, "RPBE": -0.49, "range": "0.13 eV, 24% of their mean size (0.10 eV without RPBE)", "signs": "agree"}, "rates": {"about": "By transition-state theory, at kT/h over the highest in free energy of the top and the two sides, with no tunnelling, diffusion or count of equivalent paths. Where two fragments meet, a constant is per site, and is to be multiplied by both coverages. The adsorbate's atoms vibrate harmonically on a rigid slab, with imaginary modes and those under 50 cm⁻¹ raised to that, which understates the entropy of what is loosely bound.", "°C": [200, 300, 400], "forward": {"rev-vdW-DF2_zero_point_change_to_the_top_eV": -0.12, "rev-vdW-DF2_prefactor_over_the_top_at_300_°C_per_s": "1.2e+13", "log10_rate_constant_per_s": {"rev-vdW-DF2": [3.5, 5.2, 6.5], "r²SCAN+rVV10": [2.7, 4.6, 5.9], "optB88-vdW": [3.8, 5.5, 6.7], "RPBE": [2.4, 4.3, 5.7], "range": [1.4, 1.2, 1.0], "range_without_RPBE": [1.1, 0.9, 0.8]}}, "backward": {"rev-vdW-DF2_zero_point_change_to_the_top_eV": -0.04, "rev-vdW-DF2_prefactor_over_the_top_at_300_°C_per_s": "7.8e+12", "log10_rate_constant_per_s": {"rev-vdW-DF2": [-3.1, -0.3, 1.7], "r²SCAN+rVV10": [-4.4, -1.3, 0.8], "optB88-vdW": [-3.8, -0.9, 1.2], "RPBE": [-3.7, -0.8, 1.3], "range": [1.3, 1.0, 0.9], "range_without_RPBE": [1.3, 1.0, 0.9]}}, "from_the_gas": {"about": "Of an ideal gas that is trapped at every collision, and then either leaves or takes this step, on 15 sites a nm².", "collisions_per_site_and_s_at_10_Pa": [11000.0, 9900.0, 9100.0], "log10_chance_per_collision": {"rev-vdW-DF2": [0.0, 0.0, 0.0], "r²SCAN+rVV10": [0.0, 0.0, 0.0], "optB88-vdW": [0.0, 0.0, 0.0], "RPBE": [-2.1, -2.6, -2.9], "range": [2.1, 2.6, 2.9], "range_without_RPBE": [0.0, 0.0, 0.0]}}}, "in_rev-vdW-DF2": {"apart": {"CH3NCCH2*": "C to 1 Sc; C to 1 Al and 1 Sc; N to 1 Al and 1 Sc", "CH3N*": "C to 1 Sc; H to 1 Sc; N to 2 Al and 1 Sc", "CH2C*": "C to 2 Al and 1 Sc"}, "along_the_path": {"before": {"eV_against_the_top_on_the_structures_mesh": -0.35, "parting_C4–N5_Å": 1.45, "bonded": "C to 1 Sc; C to 2 Al and 1 Sc; N to 2 Al"}, "top": {"eV_against_the_top_on_the_structures_mesh": 0.0, "parting_C4–N5_Å": 1.76, "bonded": "C to 1 Sc; C to 2 Al and 1 Sc; N to 2 Al and 1 Sc"}, "after": {"eV_against_the_top_on_the_structures_mesh": -1.26, "parting_C4–N5_Å": 2.87, "bonded": "C to 2 Al and 1 Sc; N to 2 Al and 1 Sc; C to 1 Sc"}}, "at_the_top": {"bonds_to_the_slab_Å": {"C1–Sc(s)": [2.53], "C4–Al(s)": [2.03, 2.13], "C4–Sc(s)": [2.38], "N5–Al(s)": [2.0, 2.02], "N5–Sc(s)": [2.38]}, "own_bonds_Å": {"C1–H2": 1.09, "C1–H3": 1.1, "C1–C4": 1.4, "C4–N5": 1.76, "N5–C6": 1.47, "C6–H7": 1.1, "C6–H8": 1.12, "C6–H9": 1.1}, "bader_charge_e": -2.42, "bader_charges_e": {"C1": -0.24, "H2": 0.02, "H3": 0.0, "C4": -1.02, "N5": -1.49, "C6": 0.3, "H7": 0.03, "H8": -0.04, "H9": 0.03}, "work_function_eV": {"clean": 4.43, "with_it": 4.1}, "d_band_centre_of_the_bonded_atoms_when_clean_eV": 1.95, "largest_move_of_a_slab_atom_Å": 0.38, "wavenumbers_cm-1": "410i 129 143 161 168 251 276 308 388 419 530 557 727 986 1003 1082 1104 1234 1373 1409 1421 1454 2772 2937 2979 3002 3050", "structure_Å": "C1 0.00 0.00 2.21; H2 -0.24 -0.92 2.75; H3 0.63 0.71 2.76; C4 -0.77 0.38 1.10; N5 -1.55 1.95 1.04; C6 -1.56 2.60 2.36; H7 -0.57 2.56 2.84; H8 -1.83 3.68 2.28; H9 -2.31 2.15 3.02; Sc(s) 1.05 -0.70 0.02; Al(s) -1.87 -0.90 -0.04; Al(s) -0.02 1.85 -0.25; Sc(s) -1.69 4.05 -0.09; Al(s) -3.24 1.59 0.00"}}, "notes": ["No barrier was sought between the gas and its adsorbed state."], "run_times": ["a search for a fragment's poses with the learned potential PET-MAD (73 atoms): 614 s on 16 vCPUs (AMD EPYC).", "a search for a step's saddles with the learned potential PET-MAD (73 atoms): 948 s on 16 vCPUs (AMD EPYC).", "rev-vdW-DF2 search for a saddle and its ends in our DFT code, with the learned potential PET-MAD choosing the steps (73 atoms): 453 s on 16 vCPUs (AMD EPYC).", "rev-vdW-DF2 relaxation of a slab in our DFT code (64 atoms): 17 s on 16 vCPUs (AMD EPYC).", "rev-vdW-DF2 single point on a slab in our DFT code, with a search for lower electronic states, 3 runs (64 to 73 atoms): 14 to 123 s each on 16 vCPUs (AMD EPYC).", "r²SCAN+rVV10 single point on a slab in our DFT code, with a search for lower electronic states, 2 runs (64 to 73 atoms): 59 to 155 s each on 16 vCPUs (AMD EPYC).", "optB88-vdW single point on a slab in our DFT code, with a search for lower electronic states, 2 runs (64 to 73 atoms): 23 to 36 s each on 16 vCPUs (AMD EPYC).", "RPBE single point on a slab in our DFT code, with a search for lower electronic states, 2 runs (64 to 73 atoms): 12 to 22 s each on 16 vCPUs (AMD EPYC).", "searches for saddles and their ends with a learned potential, and not DFT (73 atoms): 17 s on one shared H100.", "rev-vdW-DF2 force constants of an adsorbate by finite differences in our DFT code, 2 runs (73 atoms): 331 to 397 s each on 16 vCPUs (AMD EPYC)."]}